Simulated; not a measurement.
{"formula": "Rb3Gd(BO3)2", "space_group": "P-3m1", "property": "band gap and magnetic moments under pressure", "method": {"name": "r²SCAN, from cells of slightly less and more volume with the shape and atoms relaxed, at 0 K", "program": "dft", "known_error": "In our tests of r²SCAN on nine mostly stiff crystals without moments, the gap's dE/d ln V was on average 1.0 eV from the measured one and its dE/dP 7 meV per GPa, though a soft crystal's error per GPa can be many times that, and those tests say nothing of a magnet's slopes."}, "notes": ["The remaining notes are on the crystal's structure and ground state.", "The gap in r²SCAN is typically 20 to 30% too narrow, by our tests.", "r²SCAN can choose the wrong magnetic order, or give one to a crystal that really has none."], "caution": "The crystal's structure or ground state is in some doubt; see the notes after the results.", "values": {"gap_slope_with_pressure_meV_per_GPa": 144, "gap_slope_with_log_volume_eV": -6.03, "least_direct_gap_slope_with_log_volume_eV": -6.03, "log_moment_slope_with_log_volume": 0.01, "hydrostatic_bulk_modulus_GPa": 41.8}, "structure": {"cell": {"a": 5.654, "c": 7.098}, "sites": [["Rb", "1a", 0, 0, 0], ["Rb", "2d", "1/3", "2/3", 0.2474], ["Gd", "1b", 0, 0, 0.5], ["B", "2d", "1/3", "2/3", 0.6923], ["O", "6i", 0.1916, 0.8084, 0.6922]], "relaxed_in": "r²SCAN", "starting_structure": "a guess, made by putting other elements into another crystal's structure, and relaxing or resizing it with learned potentials"}, "ground_state": {"method": "r²SCAN", "program": "dft", "energy_above_hull_meV_per_atom": 0, "band_gap_eV": 3.3, "magnetic_order": "ferromagnetic", "kind_of_order_is_decided_in_this_method": false}, "notes_on_the_results": {"notes": ["With 2% less and more volume (steps of 0.02 in ln V), and the shape and atoms relaxed, in the same magnetic order, the pressure changes by +0.90 and −0.77 GPa, which is a bulk modulus of 41.8 GPa. Each 1% of volume changes a by 0.14% and c by 0.71%.", "The r²SCAN gap changes by +123 meV when squeezed and by −118 meV when stretched, so dE/d ln V is −6.03 eV and dE/dP is 144.4 meV per GPa.", "The gap stays direct, so the least direct gap has nearly the same slope.", "The integral of the spin density's size, which is 0.59 μB per atom, changes by −0.02% when squeezed and by +0.02% when stretched, so d ln m/d ln V is 0.01. The net moment doesn't change.", "The remaining notes are on the crystal's structure and ground state.", "The magnetic order is undecided, since the lowest states are too close to rank with confidence."]}, "run_times": {"this_property": ["r²SCAN relaxation in a fixed cell, 5 runs (12 atoms, 243 k-points, spin-polarised): from 10 s (1 step) to 36 s (2 steps) on 16 vCPUs (Intel Xeon), summing to 1.7 min.", "r²SCAN single point with band energies, 3 runs (12 atoms, 243 k-points, spin-polarised): from 12 s (bands at 35 k-points) to 48 s (bands at 50 k-points) on 16 vCPUs (Intel Xeon), summing to 74 s.", "Together these used 47 vCPU-minutes."]}}